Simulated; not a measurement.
{"step": "Si• + H₂ → Si–H + H", "site": "a dangling bond on Si, backed by three O", "place": "3.6 Å into the amorphous SiO₂ from interface 2, strained Si₀.₇₅Ge₀.₂₅(001) under SiO₂", "stack": "SiO₂ on strained Si₀.₇₅Ge₀.₂₅(001)", "series": ["a molecule that passivates one dangling bond and frees an H atom (at H113, a dangling bond on Si, backed by three O) in a stack of SiO₂ on strained Si₀.₇₅Ge₀.₂₅(001), by the molecule", "the step X• + H₂ → X–H + H (X is the site's own atom), at the dangling bonds in a stack of SiO₂ on strained Si₀.₇₅Ge₀.₂₅(001)", "X• + H₂ → X–H + H (X is the site's own atom), at the dangling bond that H113 leaves in a stack of SiO₂ on Si(001) (model 3), and in stacks of the same bonding, by the channel's share of Ge"], "model": "The clean cell has 208 atoms and is 10.9 × 10.9 Å in the plane. It repeats 18 Å of Si₀.₇₅Ge₀.₂₅ and 12 Å of amorphous SiO₂, with no vacuum. In the plane the Si₀.₇₅Ge₀.₂₅ has r²SCAN's lattice constant of Si (a = 5.444 Å). The alloy is ordered, but its atoms that bond to the film's anions are all Si, and so are those that bear H. Its band edges are those of a 16-atom cell of another order, which in r²SCAN lay within 0.06 eV (about 10% of the gap) of the mean of six random 64-atom ones. The film is one small, fully bonded network of about 2.2 g/cm³, which stands in for the glass. The channel's atoms with one, two and three bonds to O number 2, 5 and 2 at interface 1, and 2, 5 and 0 at interface 2. The cell has the bonds of a model of SiO₂ on Si(001). That is one of 48 networks that were annealed by switching bonds under a model of springs, with six H atoms on chosen sorts of site. The learned potential PET-MAD relaxed the lowest, and r²SCAN chose among eight for a low energy, a clean gap, a small field in the channel and a usual density. The cell was aged until 47 anneals and pushes with PET-MAD proposed nothing that r²SCAN put 0.01 eV lower. r²SCAN then relaxed its atoms and its period. A real interface has many local structures, and this is only one. The disorder of so small a cell leaves a built-in field of about 0.5 V/nm in the film, in HSE06, which shifts its levels with depth. The alloy's order has two planes of pure Si and two of half Ge in turn, which a trend with depth will follow. The three planes beside interface 2 have no Ge.", "method": "Plane-wave PAW DFT in our DFT code, with waves that fade out about a cutoff of 510 eV and end at 561, the one k-point (¼, ¼, ¼) and 0.01 eV of Gaussian smearing. A model of springs sketched routes for this step, with its possible partners and the sides from which they meet. PET-MAD and another learned potential followed those, and proposed 5 routes. The meta-GGA r²SCAN took a single point at each one's top, and relaxed the ends of each, with all atoms free in a fixed lattice. It ran a climbing-image nudged elastic band of five inner images on 3 of them, and the one with about the lowest top is given, with a preference for the named bonds and for low ends. The screened hybrid HSE06 then relaxed that route's ends and band again. The values in the double range-separated hybrid HISS and the long-range corrected hybrid LC-ωPBE are single points on HSE06's structures. The values in r²SCAN+rVV10 and the GGA RPBE are single points on r²SCAN's structures. The periodic images of each stage's fitted dipole are removed by this study's own model of layered dielectrics. Every functional's start, top and end were solved with a search for lower electronic states. This is one step at one site of one model, and another mechanism can be lower. The energies have no vibrations, tunnelling or temperature.", "known_errors": "Against 10 measured activation energies of H₂'s reaction with dangling bonds and of the H's loss, with zero-point terms, HSE06 was 0.35 eV off on average (16% of their size). That missed our marks, but beat predicting no change between like cases. The others' mean misses were: HISS 0.36 eV (17%), r²SCAN 0.39 eV (18%). At the Si and Ge of a channel, its barriers counted from H₂ in the gas were on average 0.33 eV too low (21%), and its energies to free an H atom 0.48 eV too high (18%). Some of the measured barriers count from H₂ dissolved in the oxide, which could move that first error by 0.1 eV (6%) either way. Those are all in Si, SiGe, SiC or SiO₂, and no other material's, passivant's or step's energy was checked. In 162 cases drawn at random, a wider search from another seed found a top over 0.1 eV lower in r²SCAN for 11, by up to 1.05 eV (65% of its barrier). In 124 cases, VASP's r²SCAN barrier on the same structures differed by 0.01 eV on average (0.9%). A site alone was relaxed once from the clean stack's structure, with no search for lower forms. ", "notes": ["In r²SCAN another route's end, with the products placed otherwise, lies 1.13 eV under this one's, so the barrier from there is that much higher."], "conventions": "The reaction energy is the end's less the start's. Each is this route's own local minimum, with the reactants or the products side by side, and their lowest form can lie well under it. Atoms keep their numbers in the clean stack, but for added ones and the site's own H, which follow those, and z runs across the layers. Each near atom is given in one periodic image, so a bond may cross the cell's edge. An IAO charge is an atom's charge in our DFT code's intrinsic atomic orbitals.", "bonds_in_HSE06": {"broken": ["H209–H210"], "formed": ["Si112–H209"]}, "barrier_eV": {"HSE06": 0.47, "HISS": 0.49, "LC-ωPBE": 0.54, "r²SCAN": 0.46, "r²SCAN+rVV10": 0.47, "RPBE": 0.57}, "reverse_barrier_eV": {"HSE06": 0.16, "HISS": 0.25, "LC-ωPBE": 0.27, "r²SCAN": 0.07, "r²SCAN+rVV10": 0.08, "RPBE": 0.0}, "reaction_energy_eV": {"HSE06": 0.31, "HISS": 0.24, "LC-ωPBE": 0.27, "r²SCAN": 0.39, "r²SCAN+rVV10": 0.39, "RPBE": 0.57}, "eV over the neutral dangling bond alone and H₂ in the gas": {"start": {"HSE06": 0.01, "HISS": 0.0, "LC-ωPBE": 0.02, "r²SCAN": -0.02, "r²SCAN+rVV10": -0.1, "RPBE": 0.08}, "top": {"HSE06": 0.48, "HISS": 0.48, "LC-ωPBE": 0.56, "r²SCAN": 0.44, "r²SCAN+rVV10": 0.37, "RPBE": 0.65}, "end": {"HSE06": 0.32, "HISS": 0.24, "LC-ωPBE": 0.29, "r²SCAN": 0.37, "r²SCAN+rVV10": 0.29, "RPBE": 0.65}}, "eV over the neutral passivated site alone and a free H atom": {"start": {"HSE06": -0.29, "HISS": -0.22, "LC-ωPBE": -0.24, "r²SCAN": -0.46, "r²SCAN+rVV10": -0.52, "RPBE": -0.44}, "top": {"HSE06": 0.18, "HISS": 0.26, "LC-ωPBE": 0.3, "r²SCAN": 0.01, "r²SCAN+rVV10": -0.05, "RPBE": 0.13}, "end": {"HSE06": 0.02, "HISS": 0.02, "LC-ωPBE": 0.03, "r²SCAN": -0.06, "r²SCAN+rVV10": -0.13, "RPBE": 0.13}}, "reaction_energy_between_the_separated_parts_eV": {"HSE06": 0.3, "HISS": 0.22, "LC-ωPBE": 0.26, "r²SCAN": 0.44, "r²SCAN+rVV10": 0.42, "RPBE": 0.52}, "agreement_of_the_functionals": {"spread_of_the_barrier": "0.11 eV, or 23% of HSE06's barrier", "all_give_the_reaction_energy_one_sign": true}, "paths": {"HSE06": {"distance_along_it_angstrom": [0.0, 1.03, 2.09, 3.03, 3.93, 4.91, 6.11], "uncorrected_energy_eV": [0.0, 0.02, 0.01, 0.1, 0.47, 0.34, 0.31], "lengths_angstrom": {"Si112–H209": [3.52, 3.37, 2.99, 2.44, 1.59, 1.47, 1.47], "H209–H210": [0.74, 0.74, 0.75, 0.75, 1.13, 2.19, 2.55]}}, "r²SCAN": {"distance_along_it_angstrom": [0.0, 0.38, 1.26, 2.45, 3.63, 4.64, 5.67], "uncorrected_energy_eV": [0.0, 0.0, 0.02, 0.01, 0.07, 0.46, 0.39], "lengths_angstrom": {"Si112–H209": [3.58, 3.54, 3.47, 3.06, 2.53, 1.6, 1.47], "H209–H210": [0.74, 0.74, 0.74, 0.74, 0.75, 1.13, 2.2]}}}, "hydrogen's_vibrations_in_r²SCAN": {"moving_atoms_with_all_others_held": ["H209", "H210"], "harmonic_modes_per_cm": {"start": ["25i", 114, 137, 207, 233, 4403], "top": ["945i", 176, 249, 928, 951, 1117], "end": [103, 153, 262, 816, 851, 2225], "H₂ in the gas": [4437]}, "zero_point_energy_to_add_eV": {"barrier": {"H": -0.104, "D": -0.073}, "top_over_H₂_in_the_gas": {"H": -0.06, "D": -0.04}, "reverse_barrier": {"H": -0.061, "D": -0.043}, "reaction_energy": {"H": -0.042, "D": -0.03}}}, "rates": {"about": "Estimates as (kT/h) exp(−barrier/kT), with any zero-point term above, and with no entropy or tunnelling. They are for atoms that already lie as at that end, so the supply of a reactant isn't in them. A barrier under 0.15 eV has none, nor has a path with no top between its ends, or an end that is held or that lies over a dip. The isotope ratio is from the harmonic partition functions of the modes above. An error of 0.1 eV is a factor of 18 at 125 °C, and of 6 at 400 °C.", "forward at 125 °C": {"log10_per_second": {"HSE06": 8.3, "HISS": 8.0, "LC-ωPBE": 7.4, "r²SCAN": 8.4, "r²SCAN+rVV10": 8.3, "RPBE": 7.0}, "spread_in_decades": 1.4, "rate_over_that_with_D_for_every_moving_H": 5.1}, "forward at 400 °C": {"log10_per_second": {"HSE06": 10.4, "HISS": 10.3, "LC-ωPBE": 9.9, "r²SCAN": 10.5, "r²SCAN+rVV10": 10.4, "RPBE": 9.7}, "spread_in_decades": 0.8, "rate_over_that_with_D_for_every_moving_H": 3.0}, "reverse at 125 °C": {"log10_per_second": {"HISS": 10.5, "LC-ωPBE": 10.3}, "spread_in_decades": 0.2, "rate_over_that_with_D_for_every_moving_H": 2.3}, "reverse at 400 °C": {"log10_per_second": {"HISS": 11.7, "LC-ωPBE": 11.6}, "spread_in_decades": 0.1, "rate_over_that_with_D_for_every_moving_H": 1.8}}, "electrons_in_HSE06": {"gap of Si₀.₇₅Ge₀.₂₅, eV": 0.91, "start": {"iao_charges": {"H209": 0.01, "H210": -0.01, "Si112": 1.4}, "hirshfeld_spins": {"Si112": 0.68}, "localised orbitals over the valence edge of Si₀.₇₅Ge₀.₂₅": [{"eV": -1.04, "spin": "up", "filling": 1.0, "largest_shares": {"Si112": 0.51, "O151": 0.08, "O199": 0.08}}]}, "top": {"iao_charges": {"H209": -0.15, "H210": -0.04, "Si112": 1.58}, "hirshfeld_spins": {"H210": 0.54, "Si112": 0.21, "H209": 0.09}, "localised orbitals over the valence edge of Si₀.₇₅Ge₀.₂₅": [{"eV": -0.92, "spin": "up", "filling": 1.0, "largest_shares": {"H210": 0.23, "H209": 0.09, "Si112": 0.07}}]}, "end": {"iao_charges": {"H209": -0.18, "H210": 0.01, "Si112": 1.59}, "hirshfeld_spins": {"H210": 0.88}, "localised orbitals over the valence edge of Si₀.₇₅Ge₀.₂₅": [{"eV": -3.13, "spin": "up", "filling": 1.0, "largest_shares": {"H210": 0.71}}]}}, "ends_in_HSE06": {"start": [{"atom": "H209", "bonds_angstrom": {"H210": 0.745}}, {"atom": "H210", "bonds_angstrom": {"H209": 0.745}}, {"atom": "Si112", "bonds_angstrom": {"O195": 1.621, "O199": 1.627, "O151": 1.646}, "bond_angles_degrees": [105.5, 109.3, 112.5]}], "end": [{"atom": "H209", "bonds_angstrom": {"Si112": 1.466}}, {"atom": "H210", "bonds_angstrom": {}}, {"atom": "Si112", "bonds_angstrom": {"H209": 1.466, "O195": 1.614, "O199": 1.62, "O151": 1.637}, "bond_angles_degrees": [106.1, 108.4, 109.5, 109.9, 110.3, 112.6]}]}, "near_atoms_in_HSE06_angstrom": {"start": {"H210": [0.13, -0.47, -1.42], "H209": [-0.54, -0.21, -1.61], "Si112": [-1.26, -2.02, 1.32], "O178": [-0.28, 2.05, 2.21], "H115": [-1.45, 2.67, -1.32], "O143": [2.03, -2.64, 0.61], "O202": [1.96, 0.87, 2.64], "O195": [-2.01, -2.82, 0.12], "O162": [-2.64, 2.11, 1.03], "O158": [1.82, 1.95, -2.39], "O114": [-1.9, 2.27, -2.07], "O151": [-0.17, -3.09, 1.93], "O199": [-2.35, -1.54, 2.42], "Si130": [1.14, -3.81, 1.3], "O145": [-2.64, -2.29, -2.37], "Si127": [1.31, 1.77, -3.91], "O206": [1.53, -2.25, -3.59], "Si121": [-2.74, -3.38, -1.19], "O172": [1.24, 0.22, -4.37], "O157": [-0.15, 2.39, -4.11], "Si129": [-3.28, -0.7, 3.44], "O164": [0.66, -4.9, 0.21], "Si135": [2.24, -1.05, -4.42], "O192": [-2.71, -0.67, -4.4]}, "top, those over 0.1 Å from the start": {"H210": [0.0, 0.0, 0.0], "H209": [-0.51, -0.8, 0.61]}, "end, those over 0.1 Å from the start": {"H210": [-0.21, -0.39, -1.68], "H209": [-0.54, -0.84, 0.81]}}, "other_routes_in_r²SCAN": ["Its top lies 0.77 eV over the given one's.", "It came to the given one's energies again."], "run_times": ["r²SCAN relaxation in our DFT code (208 atoms): 37 s on 16 vCPUs (AMD EPYC).", "r²SCAN single point with a search for lower states in our DFT code, 5 runs (207 to 209 atoms): 97 to 412 s each on 16 vCPUs (AMD EPYC, Intel Xeon).", "sketches of the reaction's routes from a model of springs: 6 s on 2 vCPUs (AMD EPYC).", "searches for saddles and their ends with a learned potential, and not DFT (209 atoms): 154 s on one shared H100.", "r²SCAN single point in our DFT code, 5 runs (209 atoms): 50 to 134 s each on 16 vCPUs (AMD EPYC, Intel Xeon).", "r²SCAN relaxation of a reaction's end in our DFT code, 11 runs (207 to 209 atoms): 80 to 655 s each on 16 vCPUs (AMD EPYC, Intel Xeon).", "search of the reaction's routes with the learned potential PET-MAD (209 atoms): 956 s on 16 vCPUs (AMD EPYC).", "r²SCAN elastic band in our DFT code, 3 runs (209 atoms): 1,458 to 4,896 s each on 16 vCPUs (AMD EPYC, Intel Xeon).", "HSE06 relaxation in our DFT code (208 atoms): 221 s on 16 vCPUs (AMD EPYC).", "HSE06 single point with a search for lower states in our DFT code (208 atoms): 34 s on one H100.", "HSE06 relaxation of a reaction's end in our DFT code, 3 runs (207 to 209 atoms): 14 to 28 s each on one H200.", "HSE06 elastic band in our DFT code (209 atoms): 187 s on one H200.", "HSE06 single point with a search for lower states in our DFT code, 4 runs (207 to 209 atoms): 27 to 45 s each on one H200.", "HISS single point with a search for lower states in our DFT code, 5 runs (207 to 209 atoms): 41 to 65 s each on one H200.", "RPBE single point with a search for lower states in our DFT code, 5 runs (207 to 209 atoms): 51 to 173 s each on 16 vCPUs (AMD EPYC, Intel Xeon).", "r²SCAN+rVV10 single point with a search for lower states in our DFT code, 5 runs (207 to 209 atoms): 75 to 224 s each on 16 vCPUs (AMD EPYC, Intel Xeon).", "LC-ωPBE single point with a search for lower states in our DFT code, 5 runs (207 to 209 atoms): 53 to 63 s each on one H200.", "r²SCAN displacements of hydrogen in our DFT code, 3 runs (209 atoms): 408 to 665 s each on 16 vCPUs (AMD EPYC, Intel Xeon)."]}